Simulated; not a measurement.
{"formula": "Y2Mo4Al3C3", "space_group": "C2/c", "property": "Bader charges", "method": {"name": "r²SCAN, with Bader's analysis of the density", "program": "our DFT code", "known_error": "In our tests on over 100 crystals, our DFT code's and VASP's mean charges of an element differed by 0.01 e in the median, and by about 0.3 e at most, in perchlorates, where our DFT code's match a calculation with all the electrons."}, "notes": ["Sites are numbered by element in the order of the structure's list, and are given only where an element's atoms differ by 0.05 e or more.", "A Bader charge is not an oxidation state: in a salt it's usually smaller, and in an alloy it also counts how the atoms share the space.", "Our own script averages the atoms' charges, and gives any maximum of the density on a bond between two like atoms of a non-metal or metalloid to those atoms.", "Electrons between the atoms, as in an electride, count as an atom's unless the density has a maximum there."], "structure": {"cell": {"a": 9.537, "b": 5.516, "c": 14.119, "beta": 103.64}, "sites": [["Y", "8f", 0.0388, 0.0807, 0.8817], ["Mo", "8f", 0.1098, 0.4031, 0.0762], ["Mo", "8f", 0.2298, 0.4238, 0.4237], ["Al", "4e", 0, 0.419, 0.25], ["Al", "8f", 0.2483, 0.1603, 0.2518], ["C", "4c", 0.25, 0.25, 0], ["C", "8f", 0.0875, 0.2619, 0.5]], "relaxed_in": "r²SCAN", "starting_structure": "a calculated one from the Open Quantum Materials Database"}, "values": {"mean_charges_e": {"Y": 1.63, "Mo": 0.48, "Al": -0.16, "C": -1.57}, "charges_of_unlike_sites_e": {"C1": -1.61, "C2": -1.55}, "mean_basin_volumes_Å3": {"Y": 14.4, "Mo": 16.3, "Al": 17.8, "C": 11.0}}, "ground_state": {"method": "r²SCAN", "program": "our DFT code", "energy_above_hull_meV_per_atom": 0, "magnetic_order": "none"}, "run_times": {"this_property": ["Our DFT code, r²SCAN single point with Bader charges (24 atoms, 243 k-points): 35 s on 16 vCPUs (AMD EPYC)."]}}